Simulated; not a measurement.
{"property": "formation energy and charge levels of a defect in a 2D semiconductor or insulator", "host": "monolayer h-BN (honeycomb)", "formula": "BN", "defect": "an adatom of Ti", "symbol": "Ti_ad", "series": ["Adatoms on monolayer h-BN, with what is put in changing", "Monolayers with Ti as an adatom, with the host changing"], "method": "Plane-wave PAW DFT in our DFT code, on a free-standing monolayer that repeats only in its plane, with no symmetry and no vibrations. r²SCAN+rVV10 made 109 rough relaxations in a cell of 50 sites at one k-point, from different sites, remade bonds, random moves and net spins, and from the lowest neutral shapes among 120 relaxations in the learned potential PET-MAD and in another. r²SCAN+rVV10 relaxed the lowest few at each charge in the main cell of 162 sites at Γ, and HSE06, which has no dispersion here, relaxed the lowest few of those, and each charge's shape at the next. r²SCAN+rVV10 also tried HSE06's lowest. rev-vdW-DF2 relaxed only r²SCAN+rVV10's lowest, or failing that HSE06's. Each of these three functionals has its own lattice, which is held. Forces were brought under 0.025 eV/Å. The charges from −2 to +2 were tried. The screened hybrid is a single point on HSE06's structure. It is r²SCAN with a share of exact exchange that follows the sheet's calculated screening, from 18% at short range to 100% at long range. Spin–orbit coupling is only in the values that name it, which are single points with any moment along the normal. Each listed charge's lowest state in the main cell was tested by our DFT code's search for lower electronic states. A charged cell is corrected to a lone defect by our own form of the dielectric-slab correction (after Komsa and others, Phys. Rev. X 4, 031044), with r²SCAN+rVV10's static polarisabilities and the far atoms' potentials. The large cell has 288 sites.", "lab_check_and_known_error": "This kind missed its lab check for levels, sites and ionisation energies, and passed it for the type of doping. The levels were measured by tunnelling in Mo and W dichalcogenides on substrates, while these sheets are free, and are themselves uncertain by 0.1 to 0.35 eV. With spin–orbit shifts added, HSE06's one-electron levels missed 21 measured depths by 0.30 eV on average (14% of the gap, against a mark of 10%), mostly by being shallower, and ordered 87% of clearly different pairs rightly. Its charge transition levels missed 12 by 0.29 eV (15%), the screened hybrid's by 0.27 (14%), and both ordered only 55% rightly. HSE06 had the measured type of doping in 24 of 26 cases, and the site, shape or spin in 10 of 14, some of them measured on thicker crystals, and two hosts' ionisation energies missed by 3% on average. Before doubtful measurements were set aside those were 25 of 29, 10 of 15 and, for three hosts, 6%. No formation energy was checked against a measurement. In r²SCAN+rVV10, and mostly in Mo and W dichalcogenides, a cell about twice as large moved formation energies and levels by 0.02 eV on average (under 1% of the mean energy or gap), though a shallow carrier's can move by 0.2. In that functional VASP repeated 49 formation energies to 0.02 eV on average (0.7% of their mean size), and 99 levels to under 0.01 eV (0.3% of the gap). In 59 cases from across this kind, a search with three times the starts found an HSE06 state that was over 0.1 eV lower (4% of a typical gap) at 10 of 195 charges, by up to 0.85 eV, though at none in a Mo or W dichalcogenide.", "definitions": "A defect counts as named while its guests stay near their sites and no other atom leaves its own by most of a bond. Other defects of the same atoms, such as swaps, weren't searched in full. Charge transition levels are thermodynamic, between the lowest shapes and spins found at each charge, and include the weakly screened energy of charging a sheet in vacuum. Of the band gaps, only the screened hybrid's and G₀W₀'s have that energy too, so a level just beyond another method's edge (a negative depth) can be inside a free sheet's gap. The screened hybrid's depths can be a few tenths of an eV too large, as its gap is mostly wider than G₀W₀'s and lacks spin–orbit coupling. A substrate or a dielectric would narrow the gap, and make donors and acceptors shallower. A carrier spreads over the cell if its mean weight on the outer half of the atoms is over 60% of that on all. A charge that is only such a carrier isn't counted, and a method that doesn't hold a charge has no value for its levels. A defect that is positive at mid-gap acts as a donor, and one that is negative as an acceptor, while a neutral one may still be a deep trap. There two charges are given where a level lies within 0.1 eV, and a neutral defect's spread carrier counts as given up. The screening length is 2π times the in-plane polarisability. One-electron levels are Kohn–Sham eigenvalues above that method's valence band, aligned by the far atoms with no charge correction. They're among the ten bands on either side of the last filled one, less those that spread over the cell. Without spin or spin–orbit coupling each holds two electrons. HSE06's solid reservoirs have r²SCAN+rVV10's cells, which are scaled to its own minimum unless they hold layers, chains or molecules. In a limit that is rich in one of the host's elements, the monolayer sets the other's, and no further compound is considered. A method in which the monolayer is unstable against its elements has no such limits. Heights count from the bent sheet, and nearest atoms are in Å from the defect's middle, with z along the normal. Moments are Hirshfeld's. A small v is a vacancy.", "notes": ["The bottom of this sheet's conduction band is a weakly bound state near the vacuum level, so depths from it are less sure.", "At the charge -2, HSE06 didn't hold a further electron at the defect."], "host_values": {"lattice_constants_Å": {"HSE06": [2.495], "r²SCAN+rVV10": [2.499], "rev-vdW-DF2": [2.509]}, "bonds_in_HSE06_Å": {"B–N": [1.44]}, "band_gap_eV": {"HSE06": 5.67, "screened hybrid": 7.72, "r²SCAN+rVV10": 5.21, "rev-vdW-DF2": 4.36, "r²SCAN+rVV10 with spin–orbit coupling": 5.21, "G₀W₀ from r²SCAN, on HSE06's structure": 7.34}, "valence_band_from_the_vacuum_eV": {"HSE06": -6.57, "screened hybrid": -7.85, "r²SCAN+rVV10": -6.04, "rev-vdW-DF2": -5.97, "r²SCAN+rVV10 with spin–orbit coupling": -6.04}, "static_screening_length_in_r²SCAN+rVV10_Å": 8.6, "formation_energy_eV_per_formula_unit": {"HSE06": -2.67, "r²SCAN+rVV10": -2.69, "rev-vdW-DF2": -2.55}}, "formation_energy_when_neutral_eV": {"from hcp Ti": {"HSE06": 3.74, "r²SCAN+rVV10": 4.03, "rev-vdW-DF2": 4.44, "r²SCAN+rVV10 in the large cell": 4.03}}, "energy_released_as_the_free_neutral_atom_joins_the_sheet_eV": {"HSE06": 0.36, "r²SCAN+rVV10": 0.84, "rev-vdW-DF2": 0.96, "r²SCAN+rVV10 in the large cell": 0.85}, "charge_with_the_Fermi_level_at_mid_gap": {"HSE06": "0", "screened hybrid": "0", "r²SCAN+rVV10": "0", "rev-vdW-DF2": "0"}, "charges_stable_within_the_gap": {"HSE06": [1, 0], "screened hybrid": [1, 0, -1]}, "charge_transition_levels": [{"transition": "(+2/+1)", "from_the_vacuum_eV": {"HSE06": -7.69, "screened hybrid": -7.88, "r²SCAN+rVV10": -7.68, "rev-vdW-DF2": -7.61, "r²SCAN+rVV10 with spin–orbit coupling": -7.68}, "above_the_valence_band_eV": {"HSE06": -1.12, "screened hybrid": -0.03, "r²SCAN+rVV10": -1.64, "rev-vdW-DF2": -1.64, "r²SCAN+rVV10 with spin–orbit coupling": -1.64}, "below_the_conduction_band_eV": {"HSE06": 6.79, "screened hybrid": 7.75, "r²SCAN+rVV10": 6.84, "rev-vdW-DF2": 6.0, "r²SCAN+rVV10 with spin–orbit coupling": 6.84}}, {"transition": "(+1/0)", "from_the_vacuum_eV": {"HSE06": -4.08, "screened hybrid": -4.15, "r²SCAN+rVV10": -4.21, "rev-vdW-DF2": -4.37, "r²SCAN+rVV10 with spin–orbit coupling": -4.21, "r²SCAN+rVV10 in the large cell": -4.21}, "above_the_valence_band_eV": {"HSE06": 2.49, "screened hybrid": 3.7, "r²SCAN+rVV10": 1.84, "rev-vdW-DF2": 1.6, "r²SCAN+rVV10 with spin–orbit coupling": 1.83, "r²SCAN+rVV10 in the large cell": 1.84}, "below_the_conduction_band_eV": {"HSE06": 3.18, "screened hybrid": 4.02, "r²SCAN+rVV10": 3.37, "rev-vdW-DF2": 2.76, "r²SCAN+rVV10 with spin–orbit coupling": 3.37, "r²SCAN+rVV10 in the large cell": 3.37}}, {"transition": "(0/-1)", "caution": "Some of these results are doubtful; see the notes after them.", "from_the_vacuum_eV": {"HSE06": -0.67, "screened hybrid": -0.55, "r²SCAN+rVV10": -0.69, "rev-vdW-DF2": -1.34, "r²SCAN+rVV10 with spin–orbit coupling": -0.69, "r²SCAN+rVV10 in the large cell": -0.77}, "above_the_valence_band_eV": {"HSE06": 5.9, "screened hybrid": 7.3, "r²SCAN+rVV10": 5.35, "rev-vdW-DF2": 4.63, "r²SCAN+rVV10 with spin–orbit coupling": 5.35, "r²SCAN+rVV10 in the large cell": 5.27}, "below_the_conduction_band_eV": {"HSE06": -0.23, "screened hybrid": 0.42, "r²SCAN+rVV10": -0.15, "rev-vdW-DF2": -0.27, "r²SCAN+rVV10 with spin–orbit coupling": -0.15, "r²SCAN+rVV10 in the large cell": -0.06}, "notes_on_the_results": {"caution": ["In HSE06, the screened hybrid, r²SCAN+rVV10, rev-vdW-DF2, r²SCAN+rVV10 with spin–orbit coupling and r²SCAN+rVV10 in the large cell electrons reach far into the cell's vacuum, so that state may not be bound."]}}], "agreement_of_the_methods": "HSE06, r²SCAN+rVV10 and rev-vdW-DF2 agree on the sign of the formation energy from the elements, and span 0.70 eV, or 16% of the largest. HSE06, screened hybrid, r²SCAN+rVV10 and rev-vdW-DF2 agree on its charge at mid-gap. From the vacuum, the 4 functionals' (+2/+1) levels span 0.27 eV, or 5% of HSE06's gap. From the vacuum, the 4 functionals' (+1/0) levels span 0.29 eV, or 5% of HSE06's gap. From the vacuum, the 4 functionals' (0/-1) levels span 0.79 eV, or 14% of HSE06's gap.", "states": [{"charge": 2, "method": "HSE06", "net_spin_μB": 2, "structure": "One Ti lies 1.85 Å from the sheet's middle plane, in a hollow, with 3 N at 2.24 (×2) and 2.26 Å and 3 B at 2.43 Å. The sheet bends by 0.2 Å across the cell.", "largest_moments_μB": ["Ti 1.85"], "Bader_charges_e": ["Ti +1.53"], "one_electron_levels_in_the_gap_eV": {"HSE06": ["0.83: up, empty, 81% on Ti, 10% on N, 9% on B", "1.33: up, empty, 84% on Ti, 9% on N, 6% on B", "1.72: up, empty, 86% on Ti, 9% on N, 5% on B", "1.76: up, empty, 86% on Ti, 9% on N, 5% on B", "4.37: up, empty, 50% on B, 29% on N, 21% on Ti", "4.52: up, empty, 40% on B, 32% on Ti, 28% on N", "4.90: up, empty, 57% on B, 31% on N, 13% on Ti", "4.94: up, empty, 46% on B, 29% on N, 25% on Ti", "5.00: up, empty, 59% on B, 30% on N, 11% on Ti", "1.60: down, empty, 76% on Ti, 12% on B, 12% on N", "1.96: down, empty, 75% on Ti, 14% on N, 11% on B", "2.25: down, empty, 67% on Ti, 19% on B, 14% on N", "2.52 (×2): down, empty, 86% on Ti, 8% on N, 6% on B", "2.74: down, empty, 92% on Ti, 5% on N", "4.77: down, empty, 49% on B, 25% on N, 25% on Ti", "4.92: down, empty, 41% on B, 33% on Ti, 26% on N", "5.06: down, empty, 63% on B, 31% on N, 6% on Ti", "5.13: down, empty, 50% on B, 31% on N, 19% on Ti"], "r²SCAN+rVV10 with spin–orbit coupling": ["1.15: empty", "1.19: empty", "1.24 (×2): empty", "1.88: empty", "1.93: empty", "2.09 (×2): empty", "2.69: empty", "3.88: empty", "3.94: empty", "4.27: empty", "4.40: empty", "4.46: empty", "4.52 (×3): empty", "4.65 (×2): empty"]}, "charge_correction_eV": 3.86, "nearest_atoms": ["Ti 0.00 0.00 2.04", "N -1.23 0.72 0.32", "N 0.00 -1.42 0.31", "N 1.24 0.72 0.29", "B 1.29 -0.74 0.13", "B 0.01 1.49 0.13", "B -1.28 -0.74 0.11"]}, {"charge": 1, "method": "HSE06", "net_spin_μB": 3, "structure": "One Ti lies 1.96 Å from the sheet's middle plane, in a hollow, with 3 N at 2.38 Å and 3 B at 2.47 Å.", "largest_moments_μB": ["Ti 2.58", "B 0.06", "B 0.06", "B 0.06"], "Bader_charges_e": ["Ti +0.98"], "one_electron_levels_in_the_gap_eV": {"HSE06": ["0.84 (×2): up, filled, 84% on Ti, 9% on N, 7% on B", "0.91: up, filled, 86% on Ti, 8% on N, 6% on B", "2.96: up, empty, 89% on Ti, 7% on N, 5% on B", "4.19 (×2): up, empty, 81% on Ti, 10% on B, 9% on N", "5.40 (×2): up, empty, 47% on B, 28% on Ti, 25% on N", "3.77: down, empty, 74% on Ti, 14% on N, 12% on B", "4.58 (×2): down, empty, 44% on B, 35% on Ti, 21% on N", "5.15 (×3): down, empty, 67% on Ti, 20% on B, 13% on N"], "r²SCAN+rVV10 with spin–orbit coupling": ["0.81 (×2): filled", "0.84: filled", "2.25: empty", "2.98 (×2): empty", "3.44: empty", "3.63 (×2): empty", "4.08 (×2): empty", "4.15: empty", "4.54 (×2): empty", "4.95: empty", "5.09 (×6): empty", "5.13: empty"]}, "charge_correction_eV": 0.99, "nearest_atoms": ["Ti 0.00 0.00 2.06", "N 1.24 0.72 0.16", "N 0.00 -1.43 0.16", "N -1.24 0.72 0.16", "B 1.27 -0.73 0.07", "B 0.00 1.47 0.07", "B -1.27 -0.73 0.07"]}, {"charge": 0, "method": "HSE06", "net_spin_μB": 4, "structure": "One Ti lies 2.05 Å from the sheet's middle plane, in a hollow, with 3 N at 2.48 Å and 3 B at 2.51 Å.", "largest_moments_μB": ["Ti 3.27", "B 0.11", "B 0.10", "B 0.10", "N 0.05", "N 0.05", "N 0.05"], "Bader_charges_e": ["Ti +0.34"], "one_electron_levels_in_the_gap_eV": {"HSE06": ["2.60: up, filled, 86% on Ti, 7% on B, 7% on N", "2.81 (×2): up, filled, 76% on Ti, 14% on B, 10% on N", "3.57: up, filled, 86% on Ti, 8% on N, 6% on B", "5.39: down, empty, 41% on Ti, 30% on N, 29% on B"], "r²SCAN+rVV10 with spin–orbit coupling": ["2.47: filled", "2.62 (×2): filled", "3.21: filled", "4.64 (×2): empty", "4.84 (×3): empty"]}, "nearest_atoms": ["Ti 0.00 0.00 2.09", "N 1.24 0.72 0.07", "N -0.01 -1.44 0.07", "N -1.25 0.73 0.07", "B 1.26 -0.73 0.04", "B -1.27 -0.73 0.05", "B -0.01 1.47 0.05"]}, {"charge": -1, "method": "HSE06", "net_spin_μB": 3, "structure": "One Ti lies 2.14 Å from the sheet's middle plane, in a hollow, with 3 B at 2.56 Å and 3 N at 2.56 (×2) and 2.58 Å.", "largest_moments_μB": ["Ti 2.67", "B 0.09", "B 0.09", "B 0.09"], "Bader_charges_e": ["Ti -0.09"], "one_electron_levels_in_the_gap_eV": {"HSE06": ["3.48: up, filled, 87% on Ti, 7% on B, 6% on N", "3.68 (×2): up, filled, 74% on Ti, 16% on B, 11% on N", "4.47: up, filled, 80% on Ti, 11% on N, 9% on B", "5.14: down, filled, 53% on Ti, 24% on N, 23% on B", "5.52: down, empty, 49% on N, 44% on B, 6% on Ti"], "r²SCAN+rVV10 with spin–orbit coupling": ["3.12: filled", "3.20 (×2): filled", "3.81: filled", "4.55: filled", "5.16 (×2): empty", "5.20 (×2): empty"]}, "charge_correction_eV": 1.17, "nearest_atoms": ["Ti 0.00 0.00 2.19", "B -1.26 -0.72 0.08", "B 1.26 -0.72 0.08", "N 0.00 -1.43 0.06", "B 0.00 1.47 0.07", "N -1.25 0.73 0.06", "N 1.25 0.73 0.06"]}], "lowest_neutral_shapes_of_the_search": [{"method": "r²SCAN+rVV10, roughly, in the small cell", "above_the_lowest_eV": 0.0, "net_spin_μB": 4, "structure": "One Ti lies 2.04 Å from the sheet's middle plane, in a hollow, with 3 N at 2.49 Å and 3 B at 2.51 Å."}, {"method": "r²SCAN+rVV10, roughly, in the small cell", "above_the_lowest_eV": 0.2, "net_spin_μB": 4, "structure": "One Ti lies 2.35 Å from the sheet's middle plane, in line with a site of N along the normal, with 1 N at 2.37 Å and 3 B at 2.74 (×2) and 2.79 Å."}, {"method": "r²SCAN+rVV10, roughly, in the small cell", "above_the_lowest_eV": 1.96, "net_spin_μB": 0, "structure": "One Ti lies 2.21 Å from the sheet's middle plane, bridging two atoms, with 1 N at 2.08 Å and 3 B at 2.24 and 2.83 (×2) Å. The sheet bends by 0.3 Å across the cell."}], "run_times": ["r²SCAN+rVV10 single point in our DFT code (50 atoms): 9 s on 4 vCPUs (AMD EPYC).", "r²SCAN+rVV10 rough relaxations of the search, up to eight in turn, in our DFT code, 20 runs (51 atoms): 88 to 5,373 s each on 4 vCPUs (AMD EPYC, Intel Xeon).", "relaxations with a learned potential, and not DFT (51 atoms): 3 s on one shared H100.", "relaxations with the learned potential PET-MAD, and not DFT (51 atoms): 77 s on 16 vCPUs (Intel Xeon).", "r²SCAN+rVV10 single point in our DFT code, 6 runs (162 to 163 atoms): 28 to 217 s each on 16 vCPUs (AMD EPYC).", "r²SCAN+rVV10 relaxation in our DFT code, 10 runs (163 atoms): 76 to 897 s each on 16 vCPUs (AMD EPYC).", "HSE06 single point in our DFT code (162 atoms): 16 s on one H200.", "HSE06 relaxation in our DFT code, 5 runs (163 atoms): 19 to 60 s each on one H200.", "HSE06 search for a lower electronic state in our DFT code, 4 runs (163 atoms): 36 to 75 s each on one H200.", "r²SCAN+rVV10 search for a lower electronic state in our DFT code, 4 runs (163 atoms): 128 to 484 s each on 16 vCPUs (AMD EPYC).", "screened hybrid single point in our DFT code (162 atoms): 33 s on one H200.", "screened hybrid single point with a search for a lower electronic state in our DFT code (163 atoms): 204 s on one H100.", "rev-vdW-DF2 single point in our DFT code (162 atoms): 27 s on 16 vCPUs (AMD EPYC).", "rev-vdW-DF2 relaxation with a search for a lower electronic state in our DFT code, 4 runs (163 atoms): 140 to 282 s each on 16 vCPUs (AMD EPYC).", "r²SCAN+rVV10 spin–orbit single point in our DFT code (162 atoms): 14 s on one H200.", "r²SCAN+rVV10 spin–orbit single point with a search for a lower electronic state in our DFT code, 4 runs (163 atoms): 26 to 74 s each on one H200.", "r²SCAN+rVV10 single point in our DFT code (288 atoms): 11 s on one H200.", "r²SCAN+rVV10 relaxation in our DFT code, 4 runs (289 atoms): 17 to 62 s each on one H200.", "screened hybrid single point with a search for a lower electronic state in our DFT code, 3 runs (163 atoms): 97 to 181 s each on one H200."]}